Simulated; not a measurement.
{"formula": "Cs3Pb2Br7", "space_group": "I4/mmm", "property": "effective masses", "method": {"name": "r²SCAN+rVV10 without spin–orbit coupling or phonons, as the bare bands' conductivity masses, averaged over each edge's carriers at 300 K", "program": "The DFT code and BoltzTraP2 26.3.1", "known_error": "Without spin–orbit coupling, masses in compounds of Tl, Pb, Bi, Po or At can be far off, and in our tests on two lead chalcogenides were about four times the measured ones or more."}, "notes": ["A carrier's mass is the harmonic mean over directions.", "The distance to the next band is the least at one k-point, among the states within 0.1 eV of the edge.", "Spin–orbit coupling on its heavy atoms can change the masses markedly.", "Values are capped at 50 mₑ. A heavier mass is only rough, and the interpolation's noise can make it far too light.", "Coordinates of k are in the reciprocal axes of the conventional cell.", "The remaining notes are on the crystal's structure and ground state.", "Without spin–orbit coupling, the gap in r²SCAN+rVV10 of a halide of Tl or Pb is typically about 10% too narrow.", "With spin–orbit coupling a gap in r²SCAN+rVV10 is usually too narrow, so it needn't be nearer the real one than the gap without."], "values": {"electron_mass_mₑ": 0.32, "electron_masses_by_direction_mₑ": {"in the ab plane": 0.22, "along c": 9.0}, "electron_density_of_states_mass_mₑ": 0.85, "effective_density_of_conduction_states_at_300_K_per_cm3": 2e+19, "conduction_bottom_at": "zone-boundary point k = (0.5, 0.5, 0)", "distance_to_the_next_conduction_band_eV": 0.0, "hole_mass_mₑ": 0.33, "hole_masses_by_direction_mₑ": {"in the ab plane": 0.22, "along c": "over 50"}, "hole_density_of_states_mass_mₑ": 0.72, "effective_density_of_valence_states_at_300_K_per_cm3": 1.5e+19, "valence_top_at": "zone-boundary point k = (0.5, 0.5, 0)", "distance_to_the_next_valence_band_eV": 0.27}, "structure": {"cell": {"a": 5.862, "c": 29.449}, "sites": [["Cs", "2a", 0, 0, 0], ["Cs", "4e", 0, 0, 0.1788], ["Pb", "4e", 0, 0, 0.3983], ["Br", "2b", 0, 0, 0.5], ["Br", "4e", 0, 0, 0.2985], ["Br", "8g", 0, 0.5, 0.0954]], "relaxed_in": "r²SCAN+rVV10", "starting_structure": "a calculated one from the Alexandria database"}, "ground_state": {"method": "r²SCAN+rVV10", "program": "dft", "energy_above_hull_meV_per_atom": 31, "magnetic_order": "none"}, "notes_on_the_results": {"notes": ["Holes, whose edge lies at the zone-boundary point k = (0.5, 0.5, 0): 0.22 mₑ in the ab plane and 9700 along c, with a harmonic mean of 0.33. Their density-of-states mass, with all bands and valleys, is 0.72 mₑ. At the edge's own wavevector, the next band lies 0.27 eV lower. Among the states within 0.1 eV of the edge, that vertical distance is no smaller."]}, "run_times": {"this_property": ["r²SCAN+rVV10 single point with band energies, 2 runs (12 atoms, 25 k-points): 11 s (bands at 1 k-point) and 16 s (bands at 18 k-points) on 4 vCPUs (Intel Xeon).", "r²SCAN+rVV10 single point with band energies, 5 runs (12 atoms, 25 k-points): from 8 s (bands at 50 k-points) to 33 s (bands at 320 k-points) on 16 vCPUs (Intel Xeon), summing to 95 s.", "BoltzTraP2, band interpolation and Boltzmann transport (12 atoms, 6 bands, 413 irreducible k-points): 5 s on 4 vCPUs (Intel Xeon).", "Together these used 27 vCPU-minutes."]}}